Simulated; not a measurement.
{"material": "amorphous Sb₃₈Ge₂₃S₃₉", "nominal_atomic_percent": {"Ge": 23.0, "S": 39.0, "Sb": 38.0}, "how_its_cells_were_made": "A learned potential (a NEP) cooled 6 melts of about 100 atoms (starting temperature 1200 K) at 0.7 K/ps, under 0.3 GPa, and another, PET-MAD, annealed them. VASP, in r²SCAN+rVV10 without spin, then relaxed each glass's atoms and volume at 0 K. The melts were cooled under a load, which was chosen to bring six trial glasses near their measured densities. So fast a quench leaves more disorder than a real glass has, and the composition may really crystallise or unmix.", "cell": "Number 6 of 6. One cell's values scatter about the glass's.", "atoms_in_the_cell": {"Ge": 23, "S": 39, "Sb": 38}, "structure": {"method": "A learned potential's quench, last relaxed in r²SCAN+rVV10 by our DFT code.", "cubic_cell_side_angstrom": 13.98, "positions_angstrom": {"Ge": [[13.03, 6.65, 1.21], [3.1, 1.71, 4.05], [1.77, 12.64, 12.94], [0.85, 13.9, 10.87], [12.44, 8.57, 5.88], [12.74, 12.68, 1.67], [6.09, 3.11, 3.27], [1.66, 3.92, 0.3], [10.25, 2.02, 10.01], [4.37, 9.1, 3.55], [10.86, 4.28, 0.23], [7.63, 10.1, 3.55], [0.05, 6.42, 3.57], [11.55, 9.16, 11.47], [0.94, 2.74, 2.9], [8.57, 0.21, 10.39], [2.93, 5.64, 9.74], [7.93, 13.54, 8.12], [7.29, 6.76, 4.24], [9.27, 12.86, 4.59], [3.14, 6.49, 1.58], [6.77, 1.57, 11.48], [4.87, 11.38, 11.72]], "S": [[13.47, 9.97, 10.56], [3.0, 8.68, 1.79], [5.08, 7.15, 4.41], [5.56, 2.9, 10.02], [2.95, 10.7, 12.72], [12.01, 6.96, 11.15], [6.37, 6.68, 8.19], [13.69, 11.95, 13.6], [8.19, 8.11, 2.71], [2.15, 5.47, 3.38], [6.62, 10.92, 13.07], [0.53, 7.88, 5.34], [0.35, 0.6, 1.8], [12.28, 10.79, 5.5], [5.71, 10.6, 2.49], [12.77, 5.15, 7.01], [13.48, 2.63, 4.77], [5.79, 7.77, 11.33], [10.88, 6.07, 1.72], [10.96, 7.56, 4.62], [4.13, 0.27, 2.55], [7.02, 10.32, 5.68], [11.17, 0.08, 4.37], [8.24, 1.49, 6.92], [2.85, 0.19, 5.82], [2.02, 12.63, 9.3], [2.47, 7.63, 10.78], [8.42, 7.6, 13.52], [2.11, 6.15, 13.64], [5.25, 5.83, 1.26], [11.61, 8.41, 7.93], [10.98, 2.39, 1.8], [9.4, 11.25, 2.93], [9.37, 4.97, 6.76], [13.29, 4.57, 0.23], [11.41, 9.5, 13.65], [8.95, 3.87, 10.11], [7.74, 4.67, 3.51], [4.63, 3.11, 5.01]], "Sb": [[8.39, 7.21, 6.68], [13.32, 10.12, 2.71], [0.37, 2.08, 8.48], [9.92, 2.21, 4.08], [4.62, 0.04, 11.88], [7.5, 2.95, 13.69], [3.66, 0.55, 9.19], [13.52, 7.76, 9.37], [7.58, 3.77, 8.01], [11.89, 5.12, 4.65], [11.68, 13.18, 8.21], [9.34, 12.2, 12.05], [5.07, 12.29, 5.26], [7.41, 0.73, 3.59], [2.95, 8.96, 8.71], [1.74, 11.54, 3.21], [7.58, 0.29, 0.75], [0.49, 4.42, 10.13], [10.48, 0.31, 0.41], [4.83, 3.43, 0.83], [0.58, 13.42, 5.08], [6.15, 8.54, 13.71], [2.56, 0.63, 0.63], [0.84, 3.99, 6.38], [13.93, 11.6, 7.25], [4.34, 4.36, 11.65], [5.57, 9.96, 9.53], [13.82, 9.02, 0.06], [3.02, 10.28, 5.48], [5.45, 12.56, 8.07], [9.38, 10.01, 10.17], [9.48, 11.62, 7.02], [3.99, 6.54, 7.36], [11.82, 1.71, 12.12], [1.97, 2.67, 11.84], [12.09, 12.97, 11.11], [11.6, 2.03, 7.65], [8.24, 7.41, 11.08]]}}, "density": {"method": "The volume that VASP's r²SCAN+rVV10 gave after the learned potential's quench.", "known_error": "It was about 4% under the measured density in 32 chalcogenide glasses and films.", "g_per_cm3": 4.59}, "thermal_conductivity": {"method": "Calculated by the harmonic theory of Allen and Feldman, in r²SCAN+rVV10 without spin, by our plane-wave PAW DFT code. That relaxed the cell's atoms again at its volume, to 0.003 eV/Å, and found its force constants by perturbation theory, at 300 eV and Γ. They were interpolated to 4×4×4 wavevectors. The long-ranged forces of the Born charges are left out in this cell, and the levels there are smeared by 0.05 eV. A mode's diffusivity sums its couplings to the others by the heat flux, and we gave that sum's delta function a Gaussian's standard deviation of 0.47 meV, which is four spacings of the lower half of the modes. The modes have Bose–Einstein statistics, and the structure is frozen at every temperature. Anharmonicity, the long free paths of sound waves, any electrons' heat and a film's interfaces are left out.", "known_error": "It usually reads low, and it failed its check on changes. For about 35 chalcogenide glasses and films at room temperature, it gave a median of about 0.75 of the measured value, and 0.6 to 1.15 for eight in ten. Most bulk selenides read about 0.7, as did Ge₂Sb₂Te₅, the best-measured film, while one laboratory's films and two Te-rich glasses mostly read high. It followed the changes among bulk Ge–Ga–Se glasses, but among like tellurides it did worse than assuming none. Other temperatures are unchecked, and many such glasses soften or crystallise below 600 K.", "at_300_k_w_per_m_k": 0.176, "along_x_y_and_z_at_300_k_w_per_m_k": [0.171, 0.188, 0.169], "by_temperature_w_per_m_k": {"100 K": 0.155, "150 K": 0.167, "200 K": 0.172, "250 K": 0.174, "300 K": 0.176, "400 K": 0.177, "500 K": 0.178, "600 K": 0.178}, "notes_on_the_results": {"cautions": ["Its response to a field was very uneven, or off by over 10% by the program's estimate, so it was run again without the field."]}}, "run_times": ["r²SCAN+rVV10 relaxation, perturbation theory with a field and Allen–Feldman sums in our DFT code (100 atoms): 695 s on 16 vCPUs (AMD EPYC).", "r²SCAN+rVV10 relaxation, perturbation theory and Allen–Feldman sums in our DFT code (100 atoms): 664 s on 16 vCPUs (AMD EPYC)."]}